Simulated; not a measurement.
{"subject": "GaN with Pb on 6.25% of the Ga sites (2.7×10²¹ cm⁻³)", "series": ["Dopants on 6.25% of the Ga sites of GaN (2.7×10²¹ cm⁻³)", "Pb on Ga in GaN"], "host": {"name": "GaN", "space_group": "P6_3mc", "conventional_vectors_ang": {"a": [1.592, 2.757, 0.0], "b": [1.592, -2.757, 0.0], "c": [0.0, 0.0, -5.184]}, "about": "Its lattice was relaxed beforehand in our DFT code, with r²SCAN.", "conduction_edge_at": "Γ", "valence_edge_at": "Γ"}, "cell": {"about": "One neutral dopant in a periodic cell with the undoped lattice, so the dopants form an ordered array, all of them substitutional, with no pairs, clusters or compensating defects. It doesn't show whether so much can be dissolved, or how much of it would be active in a real sample. In particular, one neutral dopant can't form a negative DX centre by taking another's electron.", "formula": "Ga15N16Pb", "nearest_dopants_apart_ang": 6.4, "vectors_ang": [[3.184, -5.515, 0.0], [-3.184, -5.515, 0.0], [0.0, 0.0, -10.369]]}, "structure": {"method": "r²SCAN in VASP 6.6.1 (our patched build), on a k-mesh of 4×4×4, shifted off Γ, with our own optimiser. PBEsol first relaxed 6 starts with no symmetry in a cell of 72 atoms: the dopant on its site, with its neighbours moved out or in, with a bond broken in either of two ways, and shaken. r²SCAN then relaxed the lowest few there, each with the symmetry that it nearly had, and the best once more with no symmetry and a bond stretched. The lowest, and up to three others that might be lower at this concentration, were then relaxed in this cell. A form with less symmetry is taken only if it's lower by about 0.03 eV. In r²SCAN, a dopant whose valence differs from the replaced atom's began with a moment, and unless one is given lost it, or was lower without it. A hybrid's own relaxation, which wasn't run, might trap a carrier that this leaves free. On a k-mesh of 6×6×6, shifted off Γ, the best form's forces were large, so it was relaxed again there.", "site": "Ga site, beside 4 N", "point_group": "3m", "keeps_the_site's_symmetry": true, "dopant's_move_ang": 0.08, "bonds_ang": ["N 2.171", "N 2.171", "N 2.171", "N 2.250"], "moment_bohr_magnetons": 0.61, "the_replaced_atom's_bonds_ang": ["N 1.946", "N 1.946", "N 1.946", "N 1.954"], "atoms_near_the_dopant_ang": ["Pb 0.000 0.000 0.000", "N 0.000 2.005 -0.832", "N -1.736 -1.003 -0.832", "N 1.736 -1.003 -0.832", "N 0.000 0.000 2.250"]}, "lattice_strain": {"method": "r²SCAN in VASP 6.6.1 (our patched build): the doped cell's stress, less the undoped cell's and corrected for the plane waves' cutoff and the forces left on its atoms, over the host's stiffness. This is the strain that would free the cell, to first order, averaged over the dopant's orientations. It includes the free carriers' own effect. The bands below are at the undoped lattice, and the gap's further change is the undoped host's under this strain, in r²SCAN.", "known_error": "Against measured lattices, for 17 dopants in Si, Ge, diamond, GaAs, GaSb and two oxides, the median error in the strain over the dopants' density was 0.25 Å³, or 9%, with every sign right, which passed our check. In those oxides, Nb's in SrTiO₃ was 1% too large, and Sn's in In₂O₃ 37% too small. It has no layered host.", "mean_linear_strain_percent": 1.226, "by_axis_percent": {"across c": 1.064, "along c": 1.549}, "linear_strain_over_the_dopants'_density_ang3": 4.46, "gap's_further_change_eV": -0.272}, "bands": {"method": "Each method is a self-consistent run in VASP 6.6.1 (our patched build) on the structure above, with a Gaussian smearing of 0.08 eV and no spin–orbit coupling. Our own script unfolds its orbitals by projecting them on the host's Bloch states. A doped cell's band edge is where most of the weight of the host's edge state has gone, so the dopant's own states may lie in the gap beyond it. Where the dopant splits degenerate states, an edge or valley is the mean of those that fold onto one k-point of the cell. Changes are from the same cell with no dopant, and an edge's own shift is against the mean potential at the cores of the host's atoms beyond the dopant's neighbours. A share on an atom is that of the weight within all the atoms' spheres. Carriers count as free where over half of their orbital (or 35%, if that gives a whole number of them) lies on the host's few states nearest the edge, or nearly all on its nearest dozen, and the edge itself holds some. Two filled orbitals that share one such state evenly count as one. The plane waves reach 430 eV, with the PAW files Ga_d_GW, N_GW and Pb_d_GW. HSE06 takes Pb_d for the dopant. Levels are from the doped cell's valence edge, and their ranges are over the k-points that were run. The dopant's own are the states with over a quarter of their weight on it, within the energies that were looked at. For these levels, an edge that isn't well defined is taken as the undoped cell's, aligned by the potential at the cores, or, in a cell with no free carriers or partly filled band, as its lowest empty level, if that is higher.", "known_error": "Which of a dopant's carriers are bound, and its own levels, weren't checked against measurements, and one dopant in a cell can't be a mixture of charge states. Mo on 6.25% of In₂O₃'s In sites has no free electrons here in HSE06, though measured Mo-doped films have 2 to 5×10²⁰ cm⁻³. In our tests on F in ZnO and Al in Si, a cutoff of 620 eV with finer grids moved the meta-GGAs' change of gap, Fermi level and mass by at most 1%. For Al in 54 atoms of Si, a finer k-mesh moved HSE06's by 3%, 1% and under 1%. The array's shape matters. For 147 dopants in two shapes of cell, scaled to one concentration, r²SCAN's change of gap differed by a median of 0.012 eV (28% of it), and for one in ten by over 0.04 eV, or more than its own size. ", "HSE06, a screened hybrid": {"k_mesh": "3×3×3, through Γ", "spin": "It was started with a moment, and the array's moments are all parallel. An edge's level is the two spins' mean.", "outcome": "The dopant mixes so strongly with the host's conduction band that its electrons are neither clearly free nor clearly bound, so they are given no number, Fermi level or mass.", "moment_bohr_magnetons": {"in_the_dopant's_sphere": 0.12, "in_its_neighbours'": 0.49}, "undoped_gap_eV": 3.199, "conduction_edge": {"note": "It isn't well defined, since the dopant spreads its weight over levels that lie well apart.", "split_in_the_majority_spin_between": [{"shift_eV": -1.526, "weight_percent": 51}, {"shift_eV": 0.648, "weight_percent": 47}]}, "valence_edge": {"shift_eV": 0.025, "weight_kept_percent": 83, "on_the_dopant_percent": 2.8, "split_in_the_minority_spin_between": [{"shift_eV": -0.394, "weight_percent": 10}, {"shift_eV": 0.087, "weight_percent": 83}], "minority_spin_over_majority_eV": 0.125}, "impurity_bands_in_the_gap": [{"spin": "majority", "range_at_its_few_k_points_eV": [1.65, 2.98], "on_the_dopant_percent": 27, "on_its_neighbours_percent": 59, "can_hold_electrons": 1}], "energies_looked_at_eV": [-1.1, 6.7], "notes": ["Its k-mesh is too coarse to give a wide band's mean level or filling, and may part one such band into several entries."]}, "r²SCAN, a meta-GGA": {"k_mesh": "6×6×6, shifted off Γ", "spin": "It was started with a moment, and the array's moments are all parallel. An edge's level is the two spins' mean.", "outcome": "The dopant mixes so strongly with the host's conduction band that its electrons are neither clearly free nor clearly bound, so they are given no number, Fermi level or mass.", "moment_bohr_magnetons": {"cell": 0.61, "in_the_dopant's_sphere": 0.13, "in_its_neighbours'": 0.38}, "undoped_gap_eV": 2.327, "conduction_edge": {"note": "It isn't well defined, since the dopant spreads its weight over levels that lie well apart.", "split_in_the_majority_spin_between": [{"shift_eV": -0.936, "weight_percent": 62}, {"shift_eV": 0.721, "weight_percent": 36}]}, "valence_edge": {"shift_eV": 0.015, "weight_kept_percent": 88, "on_the_dopant_percent": 2.5, "minority_spin_over_majority_eV": 0.068}, "dopant's_own_levels": [{"shell": "s", "lies": "in the conduction band", "spin": "majority", "mean_eV": 2.49, "range_eV": [2.28, 2.71], "filled_percent": 76, "on_the_dopant_percent": 32}, {"shell": "s", "lies": "in the conduction band", "spin": "minority", "mean_eV": 2.99, "range_eV": [2.73, 3.25], "filled_percent": 0, "on_the_dopant_percent": 31}], "energies_looked_at_eV": [-1.2, 5.8]}, "TASK, a meta-GGA made for band gaps": {"k_mesh": "6×6×6, shifted off Γ", "spin": "It was started with a moment, and the array's moments are all parallel. An edge's level is the two spins' mean.", "outcome": "The dopant mixes so strongly with the host's conduction band that its electrons are neither clearly free nor clearly bound, so they are given no number, Fermi level or mass.", "moment_bohr_magnetons": {"cell": 0.62, "in_the_dopant's_sphere": 0.15, "in_its_neighbours'": 0.41}, "undoped_gap_eV": 2.987, "conduction_edge": {"note": "It isn't well defined, since the dopant spreads its weight over levels that lie well apart.", "split_in_the_majority_spin_between": [{"shift_eV": -1.336, "weight_percent": 50}, {"shift_eV": 0.605, "weight_percent": 48}]}, "valence_edge": {"shift_eV": 0.024, "weight_kept_percent": 86, "on_the_dopant_percent": 2.6, "split_in_the_minority_spin_between": [{"shift_eV": -0.413, "weight_percent": 7}, {"shift_eV": 0.072, "weight_percent": 86}], "minority_spin_over_majority_eV": 0.095}, "impurity_bands_in_the_gap": [{"spin": "majority", "mean_eV": 2.54, "range_eV": [1.63, 2.88], "filled_percent": 81, "on_the_dopant_percent": 33, "on_its_neighbours_percent": 55, "can_hold_electrons": 1}], "dopant's_own_levels": [{"shell": "s", "lies": "in the gap", "spin": "majority", "mean_eV": 2.65, "range_eV": [2.45, 2.88], "filled_percent": 76, "on_the_dopant_percent": 33}, {"shell": "s", "lies": "in the conduction band", "spin": "minority", "mean_eV": 3.23, "range_eV": [2.99, 3.48], "filled_percent": 0, "on_the_dopant_percent": 33}], "energies_looked_at_eV": [-1.1, 6.5]}, "LAK, a meta-GGA made for gaps and bonding": {"k_mesh": "6×6×6, shifted off Γ", "spin": "It was started with a moment, and the array's moments are all parallel. An edge's level is the two spins' mean.", "outcome": "The dopant mixes so strongly with the host's conduction band that its electrons are neither clearly free nor clearly bound, so they are given no number, Fermi level or mass.", "moment_bohr_magnetons": {"cell": 0.89, "in_the_dopant's_sphere": 0.21, "in_its_neighbours'": 0.57}, "undoped_gap_eV": 2.704, "conduction_edge": {"note": "It isn't well defined, since the dopant spreads its weight over levels that lie well apart.", "split_in_the_majority_spin_between": [{"shift_eV": -1.257, "weight_percent": 53}, {"shift_eV": 0.644, "weight_percent": 45}]}, "valence_edge": {"shift_eV": 0.033, "weight_kept_percent": 84, "on_the_dopant_percent": 3.0, "split_in_the_minority_spin_between": [{"shift_eV": -0.373, "weight_percent": 9}, {"shift_eV": 0.09, "weight_percent": 84}], "minority_spin_over_majority_eV": 0.114}, "gap_between_the_cell's_filled_and_empty_bands_at_the_k_points_run_eV": -0.521, "impurity_bands_in_the_gap": [{"spin": "majority", "mean_eV": 2.31, "range_eV": [1.41, 2.64], "filled_percent": 95, "on_the_dopant_percent": 33, "on_its_neighbours_percent": 54, "can_hold_electrons": 1}], "dopant's_own_levels": [{"shell": "s", "lies": "in the gap", "spin": "majority", "mean_eV": 2.43, "range_eV": [2.23, 2.64], "filled_percent": 93, "on_the_dopant_percent": 33}, {"shell": "s", "lies": "in the conduction band", "spin": "minority", "mean_eV": 3.38, "range_eV": [3.11, 3.65], "filled_percent": 0, "on_the_dopant_percent": 32}], "energies_looked_at_eV": [-1.0, 6.2], "notes": ["The cell's own gap is negative, as its filled and empty bands overlap."]}}, "run_times": ["PBEsol relaxation of a doped cell in VASP, 6 runs (72 atoms): 151 to 312 s each on 8 vCPUs (AMD EPYC, Intel Xeon).", "r²SCAN relaxation of a doped cell in VASP, 3 runs (32 to 72 atoms): 1,263 to 4,879 s each on 32 vCPUs (AMD EPYC, Intel Xeon).", "r²SCAN relaxation of a doped cell in VASP (32 atoms): 888 s on 16 vCPUs (Intel Xeon).", "r²SCAN stress of the doped cell in VASP, 2 runs (32 atoms): 726 to 1,134 s each on 32 vCPUs (AMD EPYC, Intel Xeon).", "r²SCAN stress of the undoped cell in VASP (32 atoms): 796 s on 16 vCPUs (AMD EPYC).", "r²SCAN bands of the doped cell in VASP (32 atoms): 519 s on 32 vCPUs (AMD EPYC).", "r²SCAN bands of the undoped cell in VASP (32 atoms): 306 s on 16 vCPUs (AMD EPYC).", "TASK bands of the doped cell in VASP (32 atoms): 855 s on 32 vCPUs (AMD EPYC).", "TASK bands of the undoped cell in VASP (32 atoms): 680 s on 16 vCPUs (AMD EPYC).", "LAK bands of the doped cell in VASP (32 atoms): 547 s on 32 vCPUs (AMD EPYC).", "LAK bands of the undoped cell in VASP (32 atoms): 426 s on 16 vCPUs (Intel Xeon).", "HSE06 bands of the doped cell in VASP (32 atoms): 5,291 s on 32 vCPUs (AMD EPYC).", "HSE06 bands of the undoped cell in VASP (32 atoms): 2,958 s on 32 vCPUs (AMD EPYC)."]}